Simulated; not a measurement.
{"formula": "Ba3CdRe2O9", "space_group": "P-3m1", "property": "orbital make-up of the electronic states", "method": {"name": "r²SCAN, with Löwdin's projections of the states", "program": "our DFT code", "known_error": "In our tests on 61 crystals, our DFT code and VASP agreed within 0.05 eV on a centre and 1 point on a share nine times in ten, but another choice of orbitals often changes a share by 10 to 60% of itself, and typically moves a centre by 0.1 eV, or by 0.3 for an early metal's d and 0.7 for a metal's p."}, "notes": ["Our DFT code projects the states on free atoms' orbitals, made orthogonal by Löwdin's method, and our own script averages over energy, so counts and shares are approximate.", "A shell's centre is the mean energy of the middle 80% of its filled states, over all its element's atoms, and its marks are the means around their 10% and 90% points. Its count includes its share of the bonds, so a formally empty shell has one too.", "What a shell has below the lowest energy that is counted, as in the 2s bands of N, O and F, is left out, so its count can be short.", "In our tests against measurement (in arXiv:1505.05245 and arXiv:2007.11150), r²SCAN put the d states of Zn and Cd 1.6 to 3.2 eV too high.", "Energies are from the valence-band top, and states are counted down to −12 eV, or −17 for Ba 5p and Cd 4d. A shell may have gaps between its marks, so its centre is a mean and needn't be a level. Weight in a distant band can pull a mark far out, and the centre too.", "The shares of the highest filled and the lowest empty state are means over any states that are degenerate with them. Those within 0.3 eV can differ, since a flatter band nearby can outweigh that state.", "The rest of the states lies in shells that aren't named, such as most elements' outer s, or in no orbital, as between the atoms. Most metals' empty p shells aren't projected on, so their neighbours' counts and shares take in part of that weight.", "The empty d shell of Ba is projected on for the shares, and not for the counts.", "The d shell of Ba is wide enough to take in part of the neighbours' states, so its weight in the filled states can be too high.", "These states are calculated without spin–orbit coupling, which would split Ba 5p and Re 5d, and could mix or swap the make-up of the band edges.", "The remaining notes are on the crystal's structure and ground state.", "The ground state's band edges weren't searched for again with spin–orbit coupling, so its gap with that may be too wide. The ground state's two gaps alone don't show whether spin–orbit coupling has inverted the bands.", "The magnetic orders were compared without spin–orbit coupling, which is strong on Re, and can change which is lowest.", "r²SCAN can choose the wrong magnetic order, or give one to a crystal that really has none."], "caution": "The crystal's structure or ground state is in some doubt; see the notes after the results.", "values": {"filled_shells": {"Ba 5p": {"electrons_per_atom": 5.9, "centre_eV": -12.92, "lower_mark_eV": -13.2, "upper_mark_eV": -11.7}, "Cd 4d": {"electrons_per_atom": 9.9, "centre_eV": -8.69, "lower_mark_eV": -9.2, "upper_mark_eV": -6.3}, "Re 5d": {"electrons_per_atom": 4.3, "centre_eV": -4.92, "lower_mark_eV": -7.8, "upper_mark_eV": -0.4}, "O 2p": {"electrons_per_atom": 5.0, "centre_eV": -4.54, "lower_mark_eV": -7.4, "upper_mark_eV": -2.7}}, "shares_within_0.3_eV_of_the_valence_band_top_percent": {"Re 5d": 57, "O 2p": 37, "Ba 5d": 3, "the rest": 3}, "shares_within_0.3_eV_of_the_conduction_band_bottom_percent": {"Re 5d": 60, "O 2p": 32, "Ba 5d": 4, "the rest": 3}, "shares_of_the_highest_filled_state_percent": {"Re 5d": 56, "O 2p": 39, "Ba 5d": 2, "the rest": 2}, "shares_of_the_lowest_empty_state_percent": {"Re 5d": 63, "O 2p": 28, "Ba 5d": 5, "the rest": 4}}, "structure": {"cell": {"a": 5.818, "c": 7.158}, "sites": [["Ba", "1a", 0, 0, 0], ["Ba", "2d", "1/3", "2/3", 0.3428], ["Cd", "1b", 0, 0, 0.5], ["Re", "2d", "1/3", "2/3", 0.8438], ["O", "3e", 0.5, 0, 0], ["O", "6i", 0.1783, 0.8217, 0.6881]], "relaxed_in": "r²SCAN", "starting_structure": "a calculated one from the Alexandria database"}, "ground_state": {"method": "r²SCAN", "program": "our DFT code", "energy_above_hull_meV_per_atom": 13, "magnetic_order": "antiferromagnetic"}, "notes_on_the_results": {"notes": ["The highest energy at which Ba 5p holds most of the states is −12.53 eV, and the next band begins 3.05 eV above that.", "The remaining notes are on the crystal's structure and ground state.", "In its magnetic order, a distortion strains the crystal by up to 1.5% and shifts atoms by up to 0.02 Å, which is averaged out in the structure that is given.", "Without a U, the gap in r²SCAN of a compound with moments on an open d shell can be several times too narrow."]}, "run_times": {"this_property": ["Our DFT code, r²SCAN single point with density of states, 2 runs (30 atoms, 6×6×6 k-mesh, 11×11×11 k-mesh for the density of states, spin-polarised): 8.2 min each on 16 vCPUs (Intel Xeon).", "Of these, the runs added for the analysis of the shells (methods run: r²SCAN) used 2.2 vCPU-hours.", "Of these, the runs added for the analysis of the band edges (methods run: r²SCAN) used 2.2 vCPU-hours.", "A calculation may also rest on runs that weren't added for it."]}}